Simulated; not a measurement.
{"formula": "Bi2SF4", "space_group": "P4_2/mnm", "property": "refractive index and optical absorption", "method": {"name": "r²SCAN with spin–orbit coupling, by independent particles, with the shift that would give HSE06's gap without the coupling, and without excitons, local fields or phonons", "program": "dft", "known_error": "In our tests it missed 15 measured gaps of compounds of Tl, Pb or Bi by 0.4 eV on average, mostly too low, and eight refractive indices were 4% too high."}, "notes": ["Each transition is smeared by 0.1 eV, which limits how well an onset is placed.", "The remaining notes are on the crystal's structure and ground state.", "Without spin–orbit coupling, the gap in r²SCAN of a compound of Pb, Bi or Po can be far wider than the real one, as it is in PbTe and Bi₂Te₃.", "With spin–orbit coupling a gap in r²SCAN is usually too narrow, so it needn't be nearer the real one than the gap without."], "caution": "Some of these results are doubtful; see the notes after them.", "values": {"refractive_index_at_long_wavelengths": 2.88, "electronic_permittivity": 8.27, "refractive_index_at_589_nm": 3.57, "refractive_index_at_589_nm_by_polarisation": {"across c": 3.82, "along c": 3.0}, "birefringence_at_long_wavelengths": 0.346, "birefringence_at_589_nm": 0.821, "abbe_number": null, "onset_of_direct_absorption_at_1_per_μm_eV": 1.63, "onset_above_band_gap_eV": 0.15, "onset_of_direct_absorption_at_10_per_μm_eV": 2.28, "direct_absorption_at_589_nm_per_μm": 4.0, "efficiency_of_an_ideal_solar_cell_0.5_μm_thick_by_direct_absorption_percent": 26.3}, "structure": {"cell": {"a": 7.305, "c": 3.895}, "sites": [["Bi", "4f", 0.2839, 0.2839, 0], ["S", "2a", 0, 0, 0], ["F", "8i", 0.1642, 0.5899, 0]], "relaxed_in": "r²SCAN", "starting_structure": "a calculated one from the Alexandria database"}, "ground_state": {"method": "r²SCAN", "program": "dft", "energy_above_hull_meV_per_atom": 52, "magnetic_order": "none"}, "notes_on_the_results": {"notes": ["Every transition is moved up by 0.41 eV, which without the coupling would make the least direct gap 2.50 eV, as in HSE06. The coupling narrows r²SCAN's least direct gap by 0.95 eV, to 1.15 eV, which the shift makes 1.56 eV. It narrows r²SCAN's band gap by 0.93 eV, and the same change turns the 2.41 eV in HSE06 into 1.48 eV.", "The absorption at 589 nm is rough: near that height above the edge, a sum on this k-mesh without the coupling is up to 30% off the converged absorption. The absorption that is given below without the coupling is the converged one.", "Some polarisation reaches 1 per μm at 1.60 eV, and at 2.13 eV all of them do, a spread of 0.53 eV. By axis, it is first reached at 1.60 eV across c and 2.13 eV along c.", "Up to 9 eV, the mean ε₂, smoothed by 0.1 eV, has peaks of 12 at 3.1 eV, 6.0 at 4.9 eV and 5.3 at 6.4 eV.", "Light of 589 nm lies above the direct gap, so the index there is the real part of a complex one, which we haven't tested and which can change fast with the wavelength. The mean index rises by 0.4995 from 656 to 486 nm, for an Abbe number of 5.2, which doesn't count, since the crystal absorbs at or near those wavelengths.", "Sunlight (AM1.5G) offers 29.8 mA/cm² above the band gap of 1.48 eV, of which a film 500 nm thick on a mirror, with no reflection at its front, absorbs 24.3 by direct transitions. With only the radiative loss of a perfect absorber with that gap, a film's efficiency would be 26.3%.", "Without the coupling, by the same functional and shift, absorption would reach 1 per μm at 2.55 eV, which is 0.14 eV above its band gap of 2.41 eV; the spread between polarisations would be 0.69 eV; the index at 589 nm would be 2.93; a film's efficiency would be 10.6%."]}, "run_times": {"this_property": ["r²SCAN single point (14 atoms, 48 k-points): 6 s on 4 vCPUs (AMD EPYC).", "HSE06 single point with band energies (14 atoms, 54 k-points, bands at 2 k-points): 15 s on 16 vCPUs (AMD EPYC).", "r²SCAN+SOC single point with band energies (14 atoms, 48 k-points, with a search for the band edges over many further k-points): 9 s on 16 vCPUs (AMD EPYC).", "r²SCAN+SOC single point with independent-particle optics (14 atoms, 108 k-points, 6,912-point k-mesh for the optics, 218 bands): 9.5 min on 16 vCPUs (AMD EPYC).", "r²SCAN single point with independent-particle optics (14 atoms, 108 k-points, 6,912-point k-mesh for the optics, 109 bands): 59 s on 16 vCPUs (AMD EPYC).", "r²SCAN single point with independent-particle optics (14 atoms, 80 k-points, 20-point k-mesh for the optics, 109 bands, k·p interpolation between the k-points): 44 s on 4 vCPUs (AMD EPYC).", "Together these used 3.0 vCPU-hours."]}}